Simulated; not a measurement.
{"formula": "Cs2Mn(SeO4)2·6H2O", "space_group": "P2_1/c", "property": "electric field gradients and quadrupole couplings", "method": {"name": "r²SCAN+U (U = 1.7 eV on Mn)", "program": "dft", "known_error": "In our tests on 74 crystals, none a known magnet or with a U, 83 quadrupole couplings lay typically 10% from the measured ones, but small ones can be far off, and in four salts with nearly degenerate d orbitals Fe's Mössbauer splittings were mostly 1.6 to 3 times too large."}, "notes": ["The gradients are for atoms at rest. Vzz is the tensor's principal value of largest size. A coupling is the size of eQVzz/h, for the isotope's tabulated quadrupole moment Q (Stone, IAEA, INDC(NDS)-0833, 2021). A site's number counts its element's sites in the structure's order.", "The gradients are those of the magnetic state, whose order, uneven filling of the orbitals or slight distortion can give a site a gradient or an asymmetry that the structure's symmetry forbids. Where it makes a site's atoms differ, the largest is given. An NQR line leaves out the hyperfine field of that order, which would split it.", "Our tests had no ²H. Where water or a CH₃, NH₃ or NH₄ group turns, a measured coupling is an average, and can be far smaller.", "The remaining notes are on the crystal's structure and ground state.", "In our tests on oxides of divalent Mn or Ni, the gap in r²SCAN with a U was mostly too narrow, by up to 1.8 eV.", "r²SCAN+U can choose the wrong magnetic order, or give one to a crystal that really has none."], "caution": "Some of these results are doubtful; see the notes after them.", "values": {"sites": {"Cs": {"Vzz_1e21_V_per_m2": 3.32, "asymmetry": 0.46, "isotope": "133Cs", "quadrupole_coupling_size_MHz": 0.275, "highest_NQR_line_MHz": 0.058}, "Mn": {"Vzz_1e21_V_per_m2": -2.4, "asymmetry": 0.54, "Vzz_axis": "at 15° to its shortest bond (to O)", "isotope": "55Mn", "quadrupole_coupling_size_MHz": 19.2, "highest_NQR_line_MHz": 5.47}, "H1": {"Vzz_1e21_V_per_m2": 3.28, "asymmetry": 0.11, "isotope": "2H", "quadrupole_coupling_size_MHz": 0.226, "highest_NQR_line_MHz": 0.176}, "H2": {"Vzz_1e21_V_per_m2": 3.23, "asymmetry": 0.12, "isotope": "2H", "quadrupole_coupling_size_MHz": 0.224, "highest_NQR_line_MHz": 0.174}, "H3": {"Vzz_1e21_V_per_m2": 3.46, "asymmetry": 0.12, "isotope": "2H", "quadrupole_coupling_size_MHz": 0.239, "highest_NQR_line_MHz": 0.186}, "H4": {"Vzz_1e21_V_per_m2": 3.28, "asymmetry": 0.12, "isotope": "2H", "quadrupole_coupling_size_MHz": 0.226, "highest_NQR_line_MHz": 0.177}, "H5": {"Vzz_1e21_V_per_m2": 3.24, "asymmetry": 0.13, "isotope": "2H", "quadrupole_coupling_size_MHz": 0.224, "highest_NQR_line_MHz": 0.175}, "H6": {"Vzz_1e21_V_per_m2": 3.38, "asymmetry": 0.13, "isotope": "2H", "quadrupole_coupling_size_MHz": 0.234, "highest_NQR_line_MHz": 0.183}, "Se": {"Vzz_1e21_V_per_m2": -1.41, "asymmetry": 0.82}, "O1": {"Vzz_1e21_V_per_m2": -13.0, "asymmetry": 0.75, "isotope": "17O", "quadrupole_coupling_size_MHz": 8.07, "highest_NQR_line_MHz": 2.23}, "O2": {"Vzz_1e21_V_per_m2": 17.0, "asymmetry": 0.11, "isotope": "17O", "quadrupole_coupling_size_MHz": 10.5, "highest_NQR_line_MHz": 3.15}, "O3": {"Vzz_1e21_V_per_m2": -13.0, "asymmetry": 0.81, "isotope": "17O", "quadrupole_coupling_size_MHz": 8.02, "highest_NQR_line_MHz": 2.19}, "O4": {"Vzz_1e21_V_per_m2": 17.3, "asymmetry": 0.06, "isotope": "17O", "quadrupole_coupling_size_MHz": 10.7, "highest_NQR_line_MHz": 3.22}, "O5": {"Vzz_1e21_V_per_m2": -13.0, "asymmetry": 0.72, "isotope": "17O", "quadrupole_coupling_size_MHz": 8.05, "highest_NQR_line_MHz": 2.23}, "O6": {"Vzz_1e21_V_per_m2": 16.9, "asymmetry": 0.12, "isotope": "17O", "quadrupole_coupling_size_MHz": 10.4, "highest_NQR_line_MHz": 3.12}, "O7": {"Vzz_1e21_V_per_m2": 17.0, "asymmetry": 0.08, "isotope": "17O", "quadrupole_coupling_size_MHz": 10.5, "highest_NQR_line_MHz": 3.15}}}, "structure": {"cell": {"a": 6.507, "b": 13.134, "c": 9.559, "beta": 106.25}, "sites": [["Cs", "4e", 0.3516, 0.1478, 0.636], ["Mn", "2a", 0, 0, 0], ["H", "4e", 0.0145, 0.6839, 0.6548], ["H", "4e", 0.0755, 0.5983, 0.7742], ["H", "4e", 0.0961, 0.1297, 0.24], ["H", "4e", 0.3179, 0.0978, 0.2121], ["H", "4e", 0.3202, 0.64, 0.5213], ["H", "4e", 0.3415, 0.5627, 0.4031], ["Se", "4e", 0.2596, 0.643, 0.1001], ["O", "4e", 0.0073, 0.1114, 0.8272], ["O", "4e", 0.0402, 0.6843, 0.1371], ["O", "4e", 0.1659, 0.1121, 0.1648], ["O", "4e", 0.1997, 0.5709, 0.9538], ["O", "4e", 0.2986, 0.5678, 0.4934], ["O", "4e", 0.4051, 0.5747, 0.2377], ["O", "4e", 0.4053, 0.7408, 0.0773]], "relaxed_in": "r²SCAN+U (U = 1.7 eV on Mn)", "starting_structure": "a calculated one from the Materials Project"}, "ground_state": {"method": "r²SCAN+U", "program": "dft", "energy_above_hull_meV_per_atom": 0, "magnetic_order": "ferromagnetic", "kind_of_order_is_decided_in_this_method": false}, "notes_on_the_results": {"notes": ["By Löwdin's projections, Mn's d orbitals hold 5.19 electrons, and dxy + dx²−y² − (dxz + dyz)/2 − dz² is −0.01, with z along the axis of Vzz. These counts move charge from anions to cations, so they compare only between sites with like neighbours, and to about 0.03 electron. A positive imbalance makes Vzz more positive, but uneven p orbitals, which aren't counted, often outweigh it.", "Where the asymmetry is near 1, Vzz's sign and axis say little.", "The remaining notes are on the crystal's structure and ground state.", "The magnetic order is undecided, since the lowest states are too close to rank with confidence."]}, "run_times": {"this_property": ["r²SCAN+U single point with electric field gradients (62 atoms, 48 k-points, spin-polarised): 1.7 min on 16 vCPUs (Intel Xeon).", "r²SCAN+U single point (62 atoms, 48 k-points, spin-polarised): 2.5 min on 16 vCPUs (Intel Xeon).", "Together these used 67 vCPU-minutes."]}}